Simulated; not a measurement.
{"fragment": "Mo(NH)F3", "formula": "MoHNF3", "face": "β-Mo₂N(001)", "about": "Part of a network of reactions for the thermal atomic layer deposition of Mo2N on itself. The slab was cut from the crystal at rev-vdW-DF2's lattice (a = 4.244, c = 7.987 Å), and is 10.3 Å thick, with its lowest 67% of atoms held and Mo and N outermost. In rev-vdW-DF2 it had the lowest surface energy of 12 endings with the film's own formula, of 8 low-index faces that aren't polar, each in its smallest cell. In rev-vdW-DF2's tests of this slab with Cl, CO and an adatom, a finer k-mesh than the energies' moved an energy of adsorption by up to 0.03 eV (1.3%), a wider cell (where the site was the same) by 0.01 eV (0.4%), and more held layers by 0.01 eV (0.6%), where the percentages are of those energies' mean size. In rev-vdW-DF2 3.5% of the bulk crystal's phonon modes are imaginary, down to 125i cm⁻¹, so it may distort, though this slab didn't. By that functional's static energies this ending would take up more N wherever the film is stable, so a lone fragment here binds to a face that would probably be partly covered. Vibrations are taken on a rigid slab, so by the reduced mass the stretch of a bond to one of its N, other than H's, can be a quarter or more too low. The film is taken to be this form of the crystal, though it may grow in another, or be amorphous.", "method": "Plane-wave PAW DFT. rev-vdW-DF2 made the structures and vibrations, from starts that learned potentials proposed, and r²SCAN+rVV10, optB88-vdW and RPBE are single points on those structures. optB88-vdW is close kin to rev-vdW-DF2, so their agreement shows little, and RPBE has no dispersion, so it binds large fragments too weakly. A star marks what is adsorbed. Each fragment is alone in its cell on a clean face, where a film that grows is crowded and rough. Energies are electronic, with no zero-point energy unless they say so. The slab is Mo72N36, with its lowest 72 atoms held, in a cell of 1.08 nm² by 27.5 Å, with a dipole correction. Its k-mesh is 2×2 shifted for structures and 3×3 shifted for energies, which are extrapolated from a Gaussian smearing of 0.2 eV. Each energy had a search for lower electronic states. rev-vdW-DF2's also tested for a magnet, and the other methods have spin only where it found one. Free molecules and solids were relaxed in rev-vdW-DF2 too, in cells and meshes of their own, and each method has one cutoff for them and the slab. Atoms count as bonded within 1.22 times the sum of their covalent radii plus 0.1 Å, and hollows of different stacking aren't told apart. Wavenumbers are with the slab held still, so by the reduced mass the stretch of a bond to one of its atoms is too low, by up to about half where that atom is much the lighter.", "search": "The learned potential PET-MAD relaxed 112 starts, which were made by docking it at random sites. It then tried 96 changes to the lowest. Another learned potential relaxed 144 more starts. DFT relaxed 4 of the proposed structures.", "known_errors": ["Against 9 binding energies of H, O and small molecules on Ru, Rh and Ir, derived from measurements, the mean absolute error was 0.33 eV (29% of the mean size) in rev-vdW-DF2, 0.49 (43%) in r²SCAN+rVV10, 0.33 (29%) in optB88-vdW and 0.29 (25%) in RPBE. In rev-vdW-DF2, all of them were too strong. RPBE's error is mostly that of NH₃ and two alkanes, which it binds too weakly or not at all. In rev-vdW-DF2, 7 differences between them of over 0.2 eV (0.61 on average) were 25% off, and 100% had the right sign. So rev-vdW-DF2 missed our pass mark (0.2 eV and 25%, with differences under 50% off and 85% right in sign). Trends between faces are barely tested. No measured case had a halogen, a precursor or a large ligand, or was on Mo or a compound.", "In all 26 whole reactions that were checked against tabulated enthalpies (of metal halides, carbonyls and RuO₄), all four methods put the way from the gaseous precursor to the film too far uphill, by a mean 1.6 to 1.9 eV a molecule (47% to 57% of the mean size). Their spread doesn't show this error, and how it's shared among the steps is unknown.", "A random 75 early fragments were searched again, about three times as hard and from another seed. In rev-vdW-DF2 that found a state over 0.1 eV lower (3% of a mean formation energy) in 6 of them, by at most 0.8 eV. The larger ones among them had had about 50 to 65 starts on PET-MAD, where later ones have 112."], "first_starts_that_became_something_else_on_PET-MAD": {"Mo(NH)F2* + F*": 4, "MoHNF3*": 1}, "formation_energy_eV": {"reaction": "Mo(solid) + 3 HF(g) + NH3(g) → Mo(NH)F3* + 2.5 H2(g)", "rev-vdW-DF2": -4.7, "r²SCAN+rVV10": -5.22, "optB88-vdW": -5.07, "RPBE": -3.25, "range": "1.97 eV, 43% of their mean size (0.52 eV without RPBE)", "signs": "agree"}, "in_rev-vdW-DF2": {"bonded": "Mo to 4 Mo; F to 1 Mo (×3); N to 1 Mo", "bonds_to_the_slab_Å": {"Mo1–Mo(s)": [2.77, 2.78, 2.78, 2.91], "F2–Mo(s)": [2.13], "F3–Mo(s)": [2.11], "F4–Mo(s)": [2.11], "N5–Mo(s)": [2.04]}, "own_bonds_Å": {"Mo1–F2": 2.06, "Mo1–F3": 2.03, "Mo1–F4": 2.03, "Mo1–N5": 1.86, "N5–H6": 1.02}, "bader_charge_e": -1.36, "bader_charges_e": {"Mo1": 1.45, "F2": -0.69, "F3": -0.68, "F4": -0.68, "N5": -1.13, "H6": 0.38}, "work_function_eV": {"clean": 4.15, "with_it": 4.12}, "d_band_centre_of_the_bonded_atoms_when_clean_eV": -0.3, "largest_move_of_a_slab_atom_Å": 0.12, "wavenumbers_cm-1": "109 115 161 205 213 221 261 283 317 334 426 462 479 482 504 702 750 3397", "poses_and_their_eV_above_it_on_the_structures_mesh": [["Mo to 4 Mo; F to 1 Mo (×3); N to 1 Mo", 0.0], ["Mo to 4 Mo; F to 1 Mo (×3); N to 1 Mo", 0.18]], "structure_Å": "Mo1 0.00 0.00 1.67; F2 -1.46 -1.45 1.88; F3 -1.54 1.31 1.89; F4 1.30 -1.55 1.90; N5 1.32 1.30 1.81; H6 1.83 1.80 2.55; Mo(s) -1.55 -1.54 -0.25; Mo(s) 1.43 1.43 -0.23; Mo(s) -1.51 1.38 -0.22; Mo(s) 1.37 -1.52 -0.22"}, "run_times": ["a search for a fragment's poses with the learned potential PET-MAD (114 atoms): 1,086 s on 16 vCPUs (Intel Xeon).", "relaxations with a learned potential, and not DFT (114 atoms): 34 s on one shared H100.", "rev-vdW-DF2 relaxation of a slab, 5 runs (108 to 114 atoms): 56 to 342 s each on 16 vCPUs (AMD EPYC, Intel Xeon).", "rev-vdW-DF2 single point on a slab, with a search for lower electronic states, 3 runs (108 to 114 atoms): 31 to 1,487 s each on 16 vCPUs (AMD EPYC, Intel Xeon).", "r²SCAN+rVV10 single point on a slab, with a search for lower electronic states, 2 runs (108 to 114 atoms): 198 to 227 s each on 16 vCPUs (AMD EPYC).", "optB88-vdW single point on a slab, with a search for lower electronic states, 2 runs (108 to 114 atoms): 95 to 171 s each on 16 vCPUs (Intel Xeon).", "RPBE single point on a slab, with a search for lower electronic states, 2 runs (108 to 114 atoms): 105 to 122 s each on 16 vCPUs (Intel Xeon).", "rev-vdW-DF2 force constants of an adsorbate by finite differences in the DFT code (114 atoms): 664 s on 16 vCPUs (AMD EPYC)."]}